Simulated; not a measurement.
{"property": "adsorption energy", "adsorbate": "C2H2", "adsorbate_name": "acetylene", "adsorbate_formula": "C2H2", "surface": "bare CoSi₂(111), ending in a Si–Co–Si trilayer", "series": ["Adsorption of the C2 hydrocarbons on bare CoSi₂(111), ending in a Si–Co–Si trilayer, changing the order of the C–C bond", "Adsorption of C2H2 on bare silicides and aluminides, changing the compound"], "definition": "The energy of the slab with one adsorbate, less those of the relaxed clean slab and the free adsorbate, so that a negative one means binding. It has no zero-point, thermal or spin–orbit term.", "method": "Plane-wave PAW DFT, with a dipole correction and Gaussian smearing of 0.2 eV, extrapolated to none. r²SCAN+rVV10 relaxed the slabs at a cutoff of 570 eV with a shifted 3×3 mesh. rev-vdW-DF2, vdW-DF2 and RPBE each relaxed the lowest structure and its references again, with no search of its own (so a looser form may be lower in it) and with the slab scaled to its own lattice, at 510 eV (570 for vdW-DF2). The free adsorbate is in a box, at Γ with 0.01 eV of smearing. The DFT code's cutoffs are the middle of a smooth edge, and its single points have its search for lower electronic states. The slab's runs have no spin.", "slab": "The slab was cut from the bulk crystal, with 3 Si–Co–Si trilayers. The lowest is held at the bulk's places. Its cell has 54 Si and 27 Co, and one adsorbate on one side, which is 0.91 per nm².", "search": "The learned potential PET-MAD with D3 and another learned potential proposed poses from 208 starts and 48 further moves. DFT took a few steps in 5 trials, and went on to relax 2. The search was for the whole molecule, and didn't look for its reactions, whose products may lie much lower. Starts were put in contact, so a barrier may lie between the gas and a structure here.", "known_errors": "This sort of face wasn't checked against measurements. On others r²SCAN+rVV10 mostly bound small adsorbates too strongly, with mean errors of 23% for atoms, radicals and CO on bare metals, 31% for other molecules there and 41% on bare conducting compounds. Against the RPA on its own structures, on Cu, Ru, Mo and TiN, r²SCAN+rVV10 bound molecules more strongly by 0.42 eV on average (44%, in 38 cases), and atoms and radicals by 0.45 eV (12%, in 17). rev-vdW-DF2 did so by 21% and 13%. In 70 random cases, two searches that were at least as thorough as this one differed by over 0.05 eV in five (by up to 1.2 eV, or about 50%), and in a sixth only one of them found a minimum with the molecule whole. So a lower structure is missed in a few per cent or more. In 25 cases, 1.3 to 2 times the area moved the energy by 0.02 eV on average (1%), and 0.19 at most. On ten metallic faces two more held layers moved CO's and O's energies by 0.06 eV on average (2%), and by 0.13 at most.", "adsorption_energy_eV": {"r²SCAN+rVV10": -2.93, "rev-vdW-DF2": -2.59, "vdW-DF2": -1.59, "RPBE": -2.0}, "agreement": "The 4 functionals agree on the sign. They span 1.34 eV, or 46% of r²SCAN+rVV10's value.", "log10_of_the_desorption_rate_per_s": {"about": "Only an estimate, which takes the binding energy for the barrier. Its prefactor of 1e15 per second is assumed, and could be off by two or three powers of ten. Each 0.1 eV of error in the energy is about another, and r²SCAN+rVV10 mostly binds too strongly, so the true rate is probably higher, and may lie outside the range. A reaction may come first.", "150 °C": {"r²SCAN+rVV10": -20, "range_over_the_functionals": [-20, -4]}, "300 °C": {"r²SCAN+rVV10": -11, "range_over_the_functionals": [-11, 1]}}, "in_r²SCAN+rVV10": {"geometry": {"about": "A bond here is a distance within 0.4 Å of the sum of two covalent radii, or 0.3 Å with H.", "binding": "2 of its C are each bonded to 1 Co and 1 Si of the surface.", "bonds_to_the_surface": {"adsorbate C (which had bonds to 1 C and 1 H) to surface Si": {"ang": [1.87, 1.87], "bond_index_ICOBI": [0.92, 0.92]}, "adsorbate C (which had bonds to 1 C and 1 H) to surface Co": {"ang": [2.08, 2.08], "bond_index_ICOBI": [0.27, 0.27]}}, "height_of_its_lowest_C_over_the_outermost_Si_ang": 1.32, "its_most_changed_bonds_free_and_adsorbed_ang": {"C–C": [[1.198, 1.399]], "C–H": [[1.062, 1.093], [1.063, 1.093]]}, "largest_move_in_the_slab_but_for_H_ang": {"Co": 0.18}, "shortest_distance_to_its_periodic_images_ang": 8.91}, "parts_of_the_energy_eV": {"straining_the_slab": 0.21, "straining_the_adsorbate": 3.48, "joining_the_two_in_those_shapes": -6.62}, "rVV10's_term_within_the_whole_eV": -0.23, "bader_charges_e": {"warning": "Some basins in these runs were ill defined or lay off the nuclei, so these charges are less sure than usual.", "net_on_the_adsorbate's_atoms": -1.53, "at_its_closest_bonds_before_and_after": {"surface Si": [0.41, 1.07], "adsorbate C (which had bonds to 1 C and 1 H)": [-0.16, -0.82], "surface Co": [-1.02, -0.68]}}, "dipole_of_the_free_adsorbate_debye": 0.0, "work_function_clean_and_covered_eV": [5.33, 4.97], "d_band_centre_of_the_clean_site_from_the_fermi_level_eV": {"Co": -1.28}, "vibrations": {"about": "Harmonic and unscaled. The slab is fixed but for atoms bonded to the adsorbate (unless 6.5 or more times as heavy as their partner), so some modes are partly the slab's. The zero-point change is with all of it fixed. The adsorbed list has only modes with over 12% of their kinetic energy on the adsorbate. Modes against the surface are rough, and those under 100 cm⁻¹ aren't listed.", "free_per_cm": [3516, 3416, 2059, 767, 765, 632, 631], "adsorbed_per_cm": [3060, 3042, 1285, 1260, 1116, 942, 782, 703, 623, 483, 408, 358, 306, 289, 202, 199, 168], "change_of_zero_point_energy_on_adsorption_eV": 0.11}, "structure": {"about": "In Å, from the slab's nearest atom, with z along the outward normal.", "cell_ang": [[11.259, 0.0, 0.0], [-5.629, 9.75, 0.0], [0.0, 0.0, 29.0]], "adsorbate": ["C 0.00 -1.37 1.28", "C 0.70 -2.58 1.28", "H -0.82 -1.29 2.00", "H 0.36 -3.32 2.00"], "nearest_atoms_of_the_slab": ["Si 0.00 0.00 0.00", "Si 1.88 -3.26 0.00", "Co -0.16 -2.27 -0.59", "Si -2.06 -3.37 -0.04", "Si 1.78 -1.15 -1.46", "Si -1.92 -1.11 -1.49", "Si -0.03 -4.37 -1.49", "Co -1.88 1.05 -0.72", "Co 1.85 -5.42 -0.72", "Co 1.84 1.04 -0.77", "Co 3.71 -2.19 -0.77", "Si -0.01 -6.53 -0.04", "Si -3.78 -0.01 -0.04"]}}, "as_the_other_functionals_relaxed_it": {"rev-vdW-DF2": {"lattice_longer_by_percent": 0.8, "bond_from_its_C_to_Si_ang": 1.88}, "vdW-DF2": {"lattice_longer_by_percent": 3.1, "bond_from_its_C_to_Si_ang": 1.89}, "RPBE": {"lattice_longer_by_percent": 1.6, "bond_from_its_C_to_Si_ang": 1.89}}, "orbital_levels_from_the_vacuum_eV": {"about": "An empty level within 1.2 eV of the vacuum is left out.", "r²SCAN+rVV10": {"free_adsorbate": {"highest_filled": -7.4}}}, "runs_below": "They are those on the slab with its adsorbate, and any that ran out of memory. The references' had like inputs, and are left out with their warnings. The first steps were stopped after six on purpose, which the DFT code can call a failure.", "run_times": ["relaxations with a learned potential, and not DFT (85 atoms): 19 s on one shared H100.", "search for poses with the learned potential PET-MAD-S 1.6.0 and D3 (85 atoms): 1,110 s on 16 vCPUs (AMD EPYC).", "r²SCAN+rVV10 first steps from several poses in the DFT code, 2 runs (85 atoms): 240 to 3,333 s each on 8 vCPUs (AMD EPYC, Intel Xeon).", "r²SCAN+rVV10 relaxation (85 atoms): 274 s on 8 vCPUs (AMD EPYC).", "r²SCAN+rVV10 forces at displaced structures, for vibrations, in the DFT code (85 atoms): 6,500 s on 8 vCPUs (Intel Xeon).", "r²SCAN+rVV10 single point (85 atoms): 758 s on 8 vCPUs (Intel Xeon).", "rev-vdW-DF2 relaxation (85 atoms): 163 s on 8 vCPUs (AMD EPYC).", "rev-vdW-DF2 single point (85 atoms): 67 s on 8 vCPUs (AMD EPYC).", "vdW-DF2 relaxation (85 atoms): 505 s on 8 vCPUs (Intel Xeon).", "vdW-DF2 single point (85 atoms): 130 s on 8 vCPUs (Intel Xeon).", "RPBE relaxation (85 atoms): 293 s on 8 vCPUs (Intel Xeon).", "RPBE single point (85 atoms): 95 s on 8 vCPUs (Intel Xeon)."]}